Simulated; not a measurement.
{"material": "amorphous Hf₀.₅Mg₀.₅O₀.₉₁N₀.₃₉ on InGaAs₂", "family": "amorphous insulators on silicon, germanium and other cubic channels", "design": {"channel": "InGaAs2", "host": "Hf", "guest": "Mg", "share": 0.5, "nitrogen": 0.3}, "what": "one cell of amorphous Hf₀.₅Mg₀.₅O₀.₉₁N₀.₃₉", "formula": "Hf25Mg25N20O45", "method": "Quenched from the melt with the learned potential PET-MAD, which also gave the vibrations, and relaxed with its cell in r²SCAN (our DFT code). The gap with vibrations is from one snapshot, so its difference from the gap at rest is noisy. A gap is at Γ. It passes over one filled level for every 20 anions, and up to as many empty ones that are spread over fewer than ten atoms. The optical permittivity is from r²SCAN in VASP.", "check_against_measurements": {"summary": "This method failed its check, against internal photoemission from one group on 12 channels and photoemission from seven groups on silicon. Between channels, a change in the insulator's conduction edge over the channel's valence edge was 0.68 eV off (root mean square), where 0.5 was allowed and predicting no change gives 0.70. A change of insulator was 0.69 eV off for electrons, against 0.64, and 0.87 for holes, against 0.92. Without silica, both were about twice as far off as predicting no change. Against internal photoemission, the conduction edges of insulators other than silica lay 0.5 eV too low on silicon, on average, and 0.5 eV too high on germanium. Barriers for holes were 0.7 eV too high on average, and Al₂O₃'s and HfO₂'s on silicon 0.9 to 2.3 eV too high. Nine of the alloy channels weren't compared, SiGe among them. The channel's gap, which the barrier for electrons subtracts, is unchecked, as are the density, the permittivity and the bonds.", "properties": {}}, "caveats": ["By our own rule, a cell is partly crystallised if its cations' strongest Bragg peak is over half a perfect crystal's. Glassy ones have 0.15 to 0.4 of it, and some lie between.", "The hybrid's gaps of these glasses can miss those of real films by about 2 eV either way. Silica's is 9.9 eV against a measured 8.9 (Afanas'ev and Stesmans, 2000)."], "quench_ps": 14.7, "partly_crystallised": false, "density_g_cm3": 6.947, "optical_permittivity_zz": 4.506, "gap_ev": {"r2scan": 3.194, "hse06": 3.958, "dielectric_dependent_pbe0": 4.466, "dielectric_dependent_pbe0_with_vibrations": 4.248}, "cations": {"Hf": {"anions_around": 5.88, "median_bond_angstrom": 2.108}, "Mg": {"anions_around": 4.76, "median_bond_angstrom": 2.064}}, "largest_force_left_ev_angstrom": 0.037, "structure_from_learned_potential": {"lattice_angstrom": [[11.302, 0.0, 0.0], [0.0, 11.302, 0.0], [0.0, 0.0, 11.302]], "sites_fractional": [["N", 0.1829, 0.9461, 0.7844], ["Hf", 0.0978, 0.8881, 0.9567], ["N", 0.3485, 0.2663, 0.1156], ["N", 0.9842, 0.3107, 0.4623], ["Hf", 0.1418, 0.3519, 0.8223], ["O", 0.9786, 0.7768, 0.5369], ["Mg", 0.3326, 0.7363, 0.5137], ["Mg", 0.0932, 0.5976, 0.8439], ["Mg", 0.9503, 0.1882, 0.3117], ["Mg", 0.2062, 0.6803, 0.2731], ["O", 0.4692, 0.5626, 0.6839], ["Hf", 0.8069, 0.2764, 0.8557], ["O", 0.9018, 0.1754, 0.132], ["Mg", 0.3922, 0.8065, 0.0439], ["O", 0.3348, 0.8975, 0.4406], ["Mg", 0.6184, 0.0918, 0.0404], ["Hf", 0.8172, 0.6942, 0.5288], ["Mg", 0.3119, 0.4937, 0.6775], ["N", 0.0632, 0.0011, 0.5418], ["Mg", 0.3405, 0.4811, 0.3978], ["N", 0.5887, 0.1868, 0.5852], ["N", 0.1317, 0.486, 0.6892], ["Mg", 0.6312, 0.8508, 0.1077], ["O", 0.5165, 0.4306, 0.0064], ["O", 0.5567, 0.817, 0.2654], ["Mg", 0.8083, 0.5486, 0.7796], ["O", 0.8352, 0.1005, 0.6784], ["N", 0.2853, 0.0565, 0.2353], ["Mg", 0.3767, 0.2925, 0.9454], ["N", 0.7081, 0.4603, 0.4964], ["O", 0.8656, 0.4065, 0.2316], ["Mg", 0.7882, 0.9785, 0.8068], ["N", 0.1809, 0.7375, 0.6561], ["O", 0.6898, 0.6757, 0.3998], ["O", 0.3412, 0.7685, 0.2076], ["O", 0.0712, 0.573, 0.1876], ["O", 0.6025, 0.5048, 0.2213], ["Hf", 0.9498, 0.715, 0.2332], ["Mg", 0.5763, 0.5905, 0.5403], ["N", 0.2594, 0.1604, 0.4559], ["Mg", 0.4195, 0.9225, 0.2772], ["Hf", 0.4775, 0.6558, 0.2499], ["Hf", 0.0561, 0.2123, 0.0425], ["N", 0.8232, 0.0895, 0.4065], ["Hf", 0.3426, 0.0748, 0.0636], ["Hf", 0.1974, 0.0055, 0.3929], ["Mg", 0.7784, 0.2926, 0.1345], ["O", 0.1961, 0.3953, 0.379], ["O", 0.5802, 0.9939, 0.4257], ["O", 0.7814, 0.8787, 0.5214], ["N", 0.7921, 0.4011, 0.9862], ["Hf", 0.422, 0.2323, 0.5026], ["O", 0.9497, 0.8786, 0.8234], ["O", 0.9095, 0.5849, 0.6395], ["Hf", 0.5567, 0.1316, 0.7641], ["Hf", 0.263, 0.2425, 0.2773], ["O", 0.0531, 0.0381, 0.0344], ["O", 0.3373, 0.5351, 0.2183], ["O", 0.8167, 0.3763, 0.7131], ["O", 0.3425, 0.3695, 0.5697], ["Hf", 0.5013, 0.3433, 0.1836], ["Hf", 0.0274, 0.4268, 0.3275], ["O", 0.0811, 0.8029, 0.3142], ["Hf", 0.6607, 0.5576, 0.0433], ["Hf", 0.7149, 0.0543, 0.5455], ["N", 0.22, 0.1943, 0.9067], ["N", 0.099, 0.302, 0.1964], ["N", 0.9244, 0.5847, 0.3923], ["O", 0.7308, 0.9872, 0.1356], ["Mg", 0.1648, 0.314, 0.5314], ["O", 0.7088, 0.1237, 0.885], ["Mg", 0.206, 0.4564, 0.1204], ["O", 0.2668, 0.924, 0.0037], ["Hf", 0.0533, 0.8778, 0.6693], ["Hf", 0.2962, 0.804, 0.7805], ["N", 0.4302, 0.3147, 0.3469], ["Mg", 0.6682, 0.339, 0.6165], ["Mg", 0.882, 0.427, 0.5572], ["O", 0.9727, 0.8209, 0.0726], ["O", 0.9275, 0.6097, 0.8959], ["Hf", 0.5926, 0.7648, 0.7856], ["O", 0.5469, 0.6924, 0.0791], ["Hf", 0.2333, 0.1101, 0.7485], ["Hf", 0.5188, 0.4713, 0.8287], ["O", 0.9781, 0.2527, 0.8802], ["Hf", 0.7535, 0.5165, 0.3364], ["N", 0.6467, 0.5964, 0.8638], ["Hf", 0.937, 0.9363, 0.4159], ["O", 0.7095, 0.8413, 0.8988], ["O", 0.4483, 0.6229, 0.4275], ["N", 0.0998, 0.4454, 0.9685], ["O", 0.0337, 0.0336, 0.2984], ["Mg", 0.6821, 0.0885, 0.2799], ["O", 0.396, 0.0885, 0.6775], ["O", 0.4852, 0.9667, 0.0914], ["Mg", 0.4606, 0.954, 0.5603], ["O", 0.3366, 0.4117, 0.8295], ["O", 0.4309, 0.8085, 0.6527], ["O", 0.5987, 0.3206, 0.784], ["N", 0.6242, 0.2193, 0.1716], ["Mg", 0.8545, 0.7572, 0.9552], ["O", 0.6192, 0.9682, 0.7088], ["N", 0.8159, 0.632, 0.114], ["Hf", 0.084, 0.6165, 0.5622], ["O", 0.4678, 0.1406, 0.9222], ["O", 0.215, 0.6189, 0.4423], ["Hf", 0.9347, 0.5019, 0.045], ["O", 0.6822, 0.6934, 0.646], ["O", 0.4418, 0.7745, 0.8814], ["O", 0.1837, 0.7291, 0.9061], ["Mg", 0.6771, 0.8484, 0.3742], ["O", 0.1182, 0.2243, 0.6784], ["Mg", 0.9721, 0.1614, 0.5824], ["Mg", 0.9091, 0.9932, 0.1418], ["O", 0.8409, 0.8402, 0.2949]]}, "structure_after_r2scan": {"lattice_angstrom": [[11.167, 0.321, 0.021], [0.321, 11.385, 0.107], [0.021, 0.107, 11.422]], "sites_fractional": [["N", 0.1755, 0.9466, 0.7748], ["Hf", 0.0978, 0.8859, 0.954], ["N", 0.3451, 0.286, 0.1172], ["N", 0.9915, 0.3026, 0.4703], ["Hf", 0.147, 0.3553, 0.8253], ["O", 0.9734, 0.7779, 0.5397], ["Mg", 0.325, 0.7346, 0.5098], ["Mg", 0.1057, 0.6045, 0.8404], ["Mg", 0.9343, 0.1911, 0.314], ["Mg", 0.2021, 0.6768, 0.2705], ["O", 0.4661, 0.5572, 0.6811], ["Hf", 0.8022, 0.2902, 0.8707], ["O", 0.8977, 0.1772, 0.1276], ["Mg", 0.3929, 0.8055, 0.0356], ["O", 0.3251, 0.891, 0.4252], ["Mg", 0.6244, 0.0946, 0.0362], ["Hf", 0.8147, 0.6944, 0.5224], ["Mg", 0.3182, 0.4786, 0.6719], ["N", 0.0664, 0.9938, 0.5242], ["Mg", 0.3402, 0.4774, 0.3979], ["N", 0.6029, 0.1924, 0.599], ["N", 0.1367, 0.4852, 0.6912], ["Mg", 0.6319, 0.8521, 0.1141], ["O", 0.5133, 0.4451, 0.0094], ["O", 0.5468, 0.8206, 0.2697], ["Mg", 0.8056, 0.5638, 0.7684], ["O", 0.8649, 0.0526, 0.6647], ["N", 0.2756, 0.0654, 0.2216], ["Mg", 0.3867, 0.2974, 0.95], ["N", 0.7074, 0.4611, 0.5094], ["O", 0.8491, 0.3767, 0.271], ["Mg", 0.7961, 0.976, 0.8111], ["N", 0.1748, 0.7373, 0.6592], ["O", 0.6757, 0.6753, 0.4088], ["O", 0.332, 0.7695, 0.1991], ["O", 0.065, 0.5646, 0.1842], ["O", 0.6035, 0.508, 0.2229], ["Hf", 0.9389, 0.7071, 0.2327], ["Mg", 0.5731, 0.5985, 0.5463], ["N", 0.2751, 0.1513, 0.452], ["Mg", 0.4016, 0.9197, 0.2589], ["Hf", 0.4742, 0.6589, 0.2525], ["Hf", 0.0546, 0.2095, 0.0452], ["N", 0.8143, 0.0837, 0.3992], ["Hf", 0.3397, 0.0779, 0.0531], ["Hf", 0.193, 0.0118, 0.3869], ["Mg", 0.7755, 0.3003, 0.1422], ["O", 0.1958, 0.3922, 0.3774], ["O", 0.5658, 0.009, 0.4384], ["O", 0.7686, 0.8748, 0.5181], ["N", 0.797, 0.411, 0.0012], ["Hf", 0.4372, 0.223, 0.496], ["O", 0.9529, 0.873, 0.8317], ["O", 0.9123, 0.5808, 0.6308], ["Hf", 0.5633, 0.13, 0.7657], ["Hf", 0.2658, 0.2438, 0.2731], ["O", 0.0478, 0.0379, 0.0238], ["O", 0.3372, 0.5391, 0.2224], ["O", 0.8199, 0.3809, 0.7243], ["O", 0.3477, 0.3578, 0.5643], ["Hf", 0.4997, 0.3517, 0.1831], ["Hf", 0.0232, 0.4184, 0.3293], ["O", 0.0668, 0.7951, 0.3116], ["Hf", 0.6619, 0.5638, 0.0435], ["Hf", 0.719, 0.0489, 0.5448], ["N", 0.2261, 0.1921, 0.9182], ["N", 0.0922, 0.3017, 0.1958], ["N", 0.9147, 0.5807, 0.3854], ["O", 0.7315, 0.9859, 0.1367], ["Mg", 0.1742, 0.303, 0.5301], ["O", 0.7243, 0.1279, 0.8812], ["Mg", 0.2124, 0.4533, 0.1197], ["O", 0.2703, 0.9326, 0.9902], ["Hf", 0.0413, 0.8875, 0.6648], ["Hf", 0.2956, 0.8036, 0.7714], ["N", 0.4371, 0.3113, 0.3454], ["Mg", 0.6677, 0.346, 0.6316], ["Mg", 0.8875, 0.4209, 0.5669], ["O", 0.9779, 0.8207, 0.0742], ["O", 0.931, 0.6137, 0.8859], ["Hf", 0.601, 0.7761, 0.7896], ["O", 0.5453, 0.7003, 0.0832], ["Hf", 0.2413, 0.1055, 0.7636], ["Hf", 0.5184, 0.4801, 0.834], ["O", 0.9806, 0.2661, 0.8868], ["Hf", 0.7444, 0.5091, 0.3494], ["N", 0.6456, 0.5995, 0.8651], ["Hf", 0.9376, 0.9268, 0.4047], ["O", 0.7112, 0.8421, 0.9072], ["O", 0.4439, 0.6208, 0.4267], ["N", 0.1126, 0.4545, 0.9648], ["O", 0.0252, 0.0302, 0.2895], ["Mg", 0.6792, 0.0913, 0.274], ["O", 0.4024, 0.087, 0.6835], ["O", 0.4829, 0.9646, 0.088], ["Mg", 0.435, 0.9576, 0.5474], ["O", 0.3406, 0.4056, 0.827], ["O", 0.4262, 0.8121, 0.641], ["O", 0.606, 0.3277, 0.7987], ["N", 0.6224, 0.2231, 0.1609], ["Mg", 0.8618, 0.7608, 0.9586], ["O", 0.6306, 0.9676, 0.7227], ["N", 0.8174, 0.6379, 0.1059], ["Hf", 0.0862, 0.6176, 0.5676], ["O", 0.4768, 0.1438, 0.926], ["O", 0.2113, 0.6171, 0.4426], ["Hf", 0.9441, 0.5112, 0.0333], ["O", 0.6903, 0.6909, 0.6548], ["O", 0.4452, 0.7778, 0.8733], ["O", 0.1959, 0.7298, 0.9074], ["Mg", 0.6613, 0.851, 0.3813], ["O", 0.1295, 0.2182, 0.6832], ["Mg", 0.9858, 0.153, 0.5814], ["Mg", 0.9123, 0.9975, 0.136], ["O", 0.8269, 0.8285, 0.304]]}, "run_times": ["r²SCAN and HSE06 on the channel's crystal in our DFT code (8 atoms): 279 s on 16 vCPUs (AMD EPYC).", "melt, quench and vibrations of the glass with PET-MAD, 6 runs (115 atoms): 2,309 to 3,335 s each on 4 vCPUs (AMD EPYC).", "r²SCAN relaxation of the glass in our DFT code, 6 runs (115 atoms): 183 to 632 s each on 16 vCPUs (AMD EPYC, Intel Xeon).", "levels of the glass in our DFT code, once with HSE06 and twice with dielectric-dependent PBE0, 6 runs (115 atoms): 439 to 1,338 s each on 16 vCPUs (AMD EPYC, Intel Xeon).", "melt and quench of the insulator on the channel with PET-MAD, 10 runs (255 atoms): 641 to 2,987 s each on 16 vCPUs (AMD EPYC, Intel Xeon).", "r²SCAN relaxation of the stack in our DFT code, 10 runs (255 atoms): 473 to 899 s each on 16 vCPUs (AMD EPYC, Intel Xeon)."]}